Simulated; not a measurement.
{"formula": "K2AgInCl6", "space_group": "P2_1/c", "property": "Bader charges", "method": {"name": "r²SCAN+rVV10, with Bader's analysis of the density", "program": "our DFT code", "known_error": "In our tests on over 100 crystals, our DFT code's and VASP's mean charges of an element differed by 0.01 e in the median, and by about 0.3 e at most, in perchlorates, where our DFT code's match a calculation with all the electrons."}, "notes": ["A Bader charge is not an oxidation state: in a salt it's usually smaller, and in an alloy it also counts how the atoms share the space.", "Our own script averages the atoms' charges, and gives any maximum of the density on a bond between two like atoms of a non-metal or metalloid to those atoms.", "The remaining notes are on the crystal's structure and ground state.", "r²SCAN+rVV10 puts Cu's and Ag's filled d levels too high, so such a compound's gap is typically 1 to 2 eV too narrow, and can close."], "caution": "The crystal's structure or ground state is in some doubt; see the notes after the results.", "values": {"mean_charges_e": {"K": 0.87, "Ag": 0.65, "In": 1.72, "Cl": -0.69}, "mean_basin_volumes_Å3": {"K": 20.9, "Ag": 18.9, "In": 13.6, "Cl": 30.8}}, "structure": {"cell": {"a": 6.972, "b": 7.365, "c": 12.196, "beta": 124.23}, "sites": [["K", "4e", 0.224, 0.0768, 0.7504], ["Ag", "2a", 0, 0, 0], ["In", "2d", 0.5, 0, 0.5], ["Cl", "4e", 0.1579, 0.1867, 0.4556], ["Cl", "4e", 0.274, 0.708, 0.4575], ["Cl", "4e", 0.3472, 0.0142, 0.2573]], "relaxed_in": "r²SCAN+rVV10", "starting_structure": "a calculated one from the Alexandria database"}, "ground_state": {"method": "r²SCAN+rVV10", "program": "our DFT code", "energy_above_hull_meV_per_atom": 0, "magnetic_order": "none"}, "notes_on_the_results": {"notes": ["The remaining notes are on the crystal's structure and ground state.", "Learned potentials relaxed some other structures of this formula and put them higher, and DFT didn't calculate them, so one may still be lower."]}, "run_times": {"this_property": ["Our DFT code, r²SCAN+rVV10 single point with Bader charges (20 atoms, 72 k-points): 8 s on 16 vCPUs (AMD EPYC)."]}}